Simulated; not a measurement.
{"formula": "CaSiN2", "space_group": "Pbca", "property": "relaxed structure and ground state", "method": {"name": "PBEsol", "program": "dft", "in_general": "The crystal is relaxed with density functional theory in a plane-wave PAW code, using PBEsol, a GGA functional, with spin. DFT starts from a learned potential's guess (PET-MAD or PET-OMat) where that lies near the starting structure, and from the starting structure too where the guess goes far. A few collinear magnetic orders are tried wherever a moment survives, and the relaxation keeps the starting symmetry unless such an order lowers it. All this is at 0 K, for perfectly ordered crystals, without zero-point energy, spin–orbit coupling, a Hubbard U or long-range dispersion forces."}, "values": {"volume_Å3_per_atom": 11.99, "density_g_per_cm3": 3.33, "formation_energy_eV_per_atom": -1.356, "band_gap_eV": 3.49, "least_direct_gap_eV": 3.49, "magnetic_order": "none"}, "structure": {"cell": {"a": 5.106, "b": 10.161, "c": 14.79}, "sites": [["Ca", "8c", 0.1511, 0.2254, 0.1876], ["Ca", "8c", 0.2406, 0.509, 0.5651], ["Si", "8c", 0.1825, 0.2299, 0.4372], ["Si", "8c", 0.2269, 0.5162, 0.8119], ["N", "8c", 0.0973, 0.5244, 0.2148], ["N", "8c", 0.1522, 0.7228, 0.0363], ["N", "8c", 0.1938, 0.5721, 0.4099], ["N", "8c", 0.2227, 0.1812, 0.8371]], "relaxed_in": "PBEsol", "starting_structure": "a measured one from the Crystallography Open Database", "before_relaxation": {"space_group": "Pbca", "cell": {"a": 5.123, "b": 10.207, "c": 14.823}, "sites": [["Ca", "8c", 0.1538, 0.2259, 0.1876], ["Ca", "8c", 0.2414, 0.5097, 0.565], ["Si", "8c", 0.1828, 0.23, 0.4372], ["Si", "8c", 0.2265, 0.5166, 0.8121], ["N", "8c", 0.0949, 0.5226, 0.2155], ["N", "8c", 0.1495, 0.7239, 0.0354], ["N", "8c", 0.1972, 0.5732, 0.409], ["N", "8c", 0.2238, 0.1798, 0.8382]]}}, "measured": ["Measured at 150 K: a = 5.123 Å, b = 10.207 Å and c = 14.823 Å (Gál et al., Inorganic Chemistry, 2004; COD 4311197). The relaxed volume is 1.0% smaller. In the measured cell, the relaxed fractional coordinates put every atom within 0.03 Å of its measured place."], "notes_on_the_results": {"notes": ["Relaxed CaSiN₂: space group Pbca, 64 atoms in the primitive cell, 11.99 Å³ per atom, 3.33 g/cm³", "Neighbours: Ca1 has 8 N (4 at 2.41 to 2.45 and 4 at 2.76 to 3.09 Å), 2 Si at 3.02 and 3.09 Å and 1 Ca at 3.03 Å [2 more N at 3.69 to 3.72 Å]. Ca2 has 6 N (4 at 2.39 to 2.46 and 2 at 2.79 to 3.03 Å), 1 Si at 2.96 Å and 1 Ca at 3.03 Å [2 more N at 3.28 to 3.37 Å]. Si1 and Si2 have 4 N at 1.74 to 1.77 Å [SiN₄ tetrahedron, angles 103 to 121°]. N1 and N3 have 2 Si at 1.74 to 1.77 Å (125 to 128° apart) and 4 Ca (2 at 2.39 to 2.45 and 2 at 2.76 to 3.08 Å). N2 and N4 have 2 Si at 1.74 to 1.76 Å (130 to 134° apart) and 3 Ca (2 at 2.41 to 2.46 and 1 at 2.79 to 3.09 Å). The shortest Si–Si distance is 3.12 Å.", "Formation energy: −1.356 eV per atom, from fcc Ca (space group Fm-3m), Si (space group Fd-3m) and N₂ molecules.", "Magnetism: no moments survive from a start with parallel spins.", "Band gap (PBEsol): 3.49 eV, direct, at Γ."]}, "run_times": {"this_calculation": ["The learned potential PET-MAD, first guess at the structure, which DFT may not use (64 atoms): 13 s on 4 vCPUs (Intel Xeon).", "PBEsol single point, 2 runs (64 atoms): 18 s (60 k-points) and 20 s (16 k-points, spin-polarised) on 16 vCPUs (AMD EPYC).", "PBEsol relaxation (64 atoms, 16 k-points, 5 steps): 13 s on 16 vCPUs (AMD EPYC).", "PBEsol single point with band energies, 2 runs (64 atoms, 16 k-points): 21 s (bands at 4 k-points) and 40 s (bands at 36 k-points) on 16 vCPUs.", "Together these used 31 vCPU-minutes."]}}